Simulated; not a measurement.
{"formula": "Ca2PdAl6", "space_group": "P-3m1", "property": "plasma frequency and Fermi velocity", "method": {"name": "r²SCAN", "program": "The DFT code and BoltzTraP2 26.3.1", "known_error": "In our tests on 28 metals, its plasma frequencies missed the measured ones by 13% in the median and were mostly too high, most of all in the magnets Fe and FeSn, at 1.7 and 2.6 times the measured."}, "notes": ["BoltzTraP2 interpolated the bands from 387 irreducible k-points. The sums over the Fermi surface are at 300 K, without spin–orbit coupling. The plasma frequency is Drude's, unscreened. All electrons are taken to have one mean free path λ, which isn't calculated. Correlations that make electrons heavier are left out."], "structure": {"cell": {"a": 5.729, "c": 6.205}, "sites": [["Ca", "2d", "1/3", "2/3", 0.1207], ["Pd", "1a", 0, 0, 0], ["Al", "6i", 0.1675, 0.8325, 0.6712]], "relaxed_in": "r²SCAN", "starting_structure": "a calculated one from the Alexandria database"}, "values": {"plasma_frequency_eV": 4.62, "rms_fermi_velocity_1e5_m_per_s": 6.41, "resistivity_times_mean_free_path_1e-16_ohm_m2": 15.6, "lowest_plasma_frequency_eV": 4.57, "highest_plasma_frequency_eV": 4.73, "resistivity_times_mean_free_path_along_best_axis_1e-16_ohm_m2": 15.1, "resistivity_times_mean_free_path_along_worst_axis_1e-16_ohm_m2": 15.9}, "ground_state": {"method": "r²SCAN", "program": "dft", "energy_above_hull_meV_per_atom": 90, "magnetic_order": "none"}, "notes_on_the_results": {"notes": ["The plasma frequency is 4.57 eV in the ab plane and 4.73 along c, with a root mean square of 4.62. On their own k-mesh, these sums have 0.39 states per eV and atom at the Fermi level.", "The resistivity times λ is 15.9 × 10⁻¹⁶ Ω m² in the ab plane and 15.1 along c, with a harmonic mean of 15.6."]}, "run_times": {"this_property": ["r²SCAN single point with band energies (9 atoms, 336 k-points, bands at 62 k-points): 24 s on 4 vCPUs (Intel Xeon).", "r²SCAN single point with band energies, 4 runs (9 atoms, 336 k-points): from 6 s (bands at 165 k-points) to 11 s (bands at 387 k-points) on 16 vCPUs (Intel Xeon), summing to 36 s.", "BoltzTraP2, band interpolation and Boltzmann transport, 3 runs (9 atoms, 5 bands): from 6 s (62 irreducible k-points) to 7 s (387 irreducible k-points) on 4 vCPUs (AMD EPYC), summing to 19 s.", "Together these used 12 vCPU-minutes."]}}